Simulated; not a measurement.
{"material": "amorphous In₅₈Si₂₅Mg₁₇ oxide", "nominal_atomic_percent": {"In": 22.83, "Mg": 6.69, "O": 60.63, "Si": 9.84}, "how_its_cells_were_made": "The learned potential PET-MAD-S 1.6 cooled 6 melts of about 101 atoms (starting temperature 3500 to 4200 K) at 78 to 92 K/ps, with its pressure corrected to DFT's, to 45% of their starting temperature, and then to 300 K in a few ps. VASP, in r²SCAN+rVV10 without spin, then relaxed each glass's atoms and volume at 0 K. Springs kept the hot anions from pairing. So fast a quench leaves more disorder than a real glass has, and the composition may really crystallise or unmix.", "cell": "Number 4 of 6. One cell's values scatter about the glass's.", "atoms_in_the_cell": {"In": 24, "Mg": 7, "O": 63, "Si": 10}, "structure": {"method": "A learned potential's quench, last relaxed in r²SCAN+rVV10 by our DFT code.", "cubic_cell_side_angstrom": 11.007, "positions_angstrom": {"In": [[4.95, 6.93, 2.39], [3.5, 8.84, 8.23], [7.45, 8.27, 10.77], [1.46, 5.97, 7.81], [9.51, 6.0, 9.42], [2.15, 4.46, 2.04], [10.97, 6.56, 4.85], [8.16, 7.86, 3.05], [0.15, 3.31, 4.25], [3.0, 8.97, 5.07], [7.84, 1.76, 5.51], [1.85, 2.67, 7.26], [3.22, 5.63, 5.01], [10.82, 0.98, 9.23], [5.13, 3.99, 10.84], [10.87, 1.86, 1.6], [4.93, 3.66, 7.05], [0.17, 8.87, 7.48], [2.76, 1.0, 3.6], [3.42, 6.64, 10.55], [0.13, 0.62, 5.44], [5.38, 3.56, 3.51], [10.42, 9.42, 0.07], [7.55, 0.36, 10.18]], "Mg": [[5.99, 10.32, 7.72], [5.93, 7.82, 5.72], [0.13, 9.19, 3.36], [7.21, 5.06, 5.75], [7.88, 0.36, 2.14], [7.64, 2.94, 8.61], [10.31, 5.93, 1.41]], "O": [[10.32, 8.79, 5.44], [1.65, 2.53, 2.65], [9.34, 5.35, 5.69], [0.57, 3.72, 0.72], [9.68, 2.76, 5.97], [6.44, 6.42, 7.0], [4.94, 2.82, 1.63], [3.83, 2.09, 7.89], [9.72, 4.53, 2.96], [0.14, 0.44, 0.2], [2.86, 4.47, 10.74], [8.48, 10.07, 0.65], [2.03, 9.49, 6.87], [2.18, 7.52, 9.16], [10.54, 6.95, 7.81], [4.47, 7.41, 4.41], [5.17, 4.71, 5.26], [4.82, 9.02, 6.69], [4.57, 1.93, 4.53], [0.84, 8.98, 1.49], [7.33, 4.33, 1.82], [5.47, 4.76, 8.82], [0.66, 0.92, 7.39], [7.39, 6.55, 9.5], [9.51, 7.45, 0.07], [6.15, 1.28, 8.75], [6.16, 0.46, 6.13], [3.35, 7.9, 1.31], [1.28, 2.67, 9.36], [8.86, 1.53, 9.14], [1.41, 10.48, 4.21], [6.97, 3.26, 6.79], [0.62, 5.25, 9.61], [1.8, 7.89, 3.54], [6.64, 8.01, 1.72], [0.44, 4.3, 6.86], [3.65, 0.49, 1.79], [9.04, 10.99, 5.86], [4.89, 7.33, 9.09], [9.13, 9.86, 3.4], [8.77, 2.16, 1.2], [10.13, 7.27, 3.05], [9.06, 4.33, 8.16], [7.47, 3.49, 4.2], [1.79, 6.93, 5.96], [4.31, 10.45, 4.3], [3.01, 4.59, 7.0], [7.07, 3.28, 10.49], [7.44, 5.99, 3.8], [3.9, 5.07, 2.98], [6.24, 0.59, 0.86], [7.6, 8.66, 5.07], [9.23, 4.71, 0.14], [10.47, 9.86, 9.07], [5.08, 5.9, 0.55], [10.24, 1.51, 3.61], [1.29, 5.03, 4.04], [6.8, 0.75, 3.74], [4.21, 10.63, 8.97], [1.3, 6.33, 1.37], [4.28, 1.84, 10.51], [7.03, 9.58, 9.23], [1.69, 2.15, 5.24]], "Si": [[4.78, 1.28, 1.03], [8.14, 4.61, 3.22], [6.06, 6.3, 8.58], [8.19, 3.58, 0.61], [5.46, 0.52, 4.67], [8.92, 9.61, 5.03], [1.84, 7.78, 1.92], [1.3, 3.97, 10.31], [9.83, 4.2, 6.76], [4.56, 1.17, 9.03]]}}, "density": {"method": "The volume that VASP's r²SCAN+rVV10 gave after the learned potential's quench.", "known_error": "It was 4% from the measured density (root mean square) in 45 oxide glasses and dense films.", "g_per_cm3": 5.25}, "thermal_conductivity": {"method": "Calculated by the harmonic theory of Allen and Feldman, in r²SCAN+rVV10 without spin, by our plane-wave PAW DFT code. That relaxed the cell's atoms again at its volume, to 0.003 eV/Å, and found its force constants by perturbation theory, at 500 eV and Γ. They were interpolated to 4×4×4 wavevectors, with the long-ranged forces of the Born charges. A mode's diffusivity sums its couplings to the others by the heat flux, and we gave that sum's delta function a Gaussian's standard deviation of 1.1 meV, which is four spacings of the lower half of the modes. The modes have Bose–Einstein statistics, and the structure is frozen at every temperature. Anharmonicity, the long free paths of sound waves, any electrons' heat and a film's interfaces are left out.", "known_error": "It usually reads low, and it failed its check on films. For about 55 bulk oxide glasses at room temperature, it gave a median 0.8 of the measured value, and 0.65 to 1.1 for eight in ten. About a quarter of those were measured as diffusivities, which we multiplied by our own heat capacities. For 19 oxide and nitride films the median was 0.8 too, but that range was 0.5 to 1.6, and it predicted the changes between one laboratory's films no better than assuming none. In–Zn and In–Ga–Zn oxides read 0.45 to 0.75, and no oxide of Hf or Zr could be checked. Other temperatures are nearly unchecked, and the cold values can be much lower still, as Si₃N₄'s was at 100 K.", "at_300_k_w_per_m_k": 0.681, "along_x_y_and_z_at_300_k_w_per_m_k": [0.653, 0.635, 0.754], "by_temperature_w_per_m_k": {"100 K": 0.367, "150 K": 0.493, "200 K": 0.58, "250 K": 0.639, "300 K": 0.681, "400 K": 0.732, "500 K": 0.76, "600 K": 0.778}}, "dielectric_response": {"method": "Perturbation theory in r²SCAN+rVV10 by our DFT code, on a shifted 2×2×2 mesh, with the ions' part from the harmonic modes at Γ. One soft mode can dominate that part in a cell.", "known_error": "These weren't themselves checked against measurements. In 356 oxide cells both constants were a median 2% above those of a method in VASP, whose static constant erred by about 25% against measured oxides. That one was 1.6 to 1.8 times too high for five of nine films with much La or Zr, and only 0.4 to 0.6 of the four highest measured constants, those of Nb₂O₅, SrTa₂O₆, LaLuO₃ and a bismuth borate.", "electronic_dielectric_constant": 3.52, "static_dielectric_constant": 10.1, "mean_born_charges_e": {"In": 3.17, "Mg": 2.13, "O": -1.95, "Si": 3.16}}, "run_times": ["r²SCAN+rVV10 relaxation, perturbation theory with a field and Allen–Feldman sums in our DFT code (104 atoms): 671 s on 16 vCPUs (AMD EPYC)."]}